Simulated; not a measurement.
{"fragment": "I2", "formula": "I2", "face": "NbSi₂(10-12)", "about": "Part of a network of reactions for the thermal atomic layer deposition of NbSi2 on itself. The slab was cut from the crystal at rev-vdW-DF2's lattice (a = 4.810, c = 6.607 Å), and is 7.6 Å thick, with its lowest 52% of atoms held and Si outermost. In rev-vdW-DF2 it had the lowest surface energy, by only 1 to 3%, of 24 endings of 6 low-index faces that aren't polar, each in its smallest cell, at chemical potentials midway between those of the film's equilibria with its two neighbouring solids. In rev-vdW-DF2's tests of this slab with Cl, CO and an adatom, a finer k-mesh than the energies' moved an energy of adsorption by up to 0.006 eV (0.5%), a wider cell (where the site was the same) by 0.01 eV (1.0%), and more held layers by 0.03 eV (2.5%), where the percentages are of those energies' mean size.", "method": "Plane-wave PAW DFT. rev-vdW-DF2 made the structures and vibrations, from starts that learned potentials proposed, and r²SCAN+rVV10, optB88-vdW and RPBE are single points on those structures. optB88-vdW is close kin to rev-vdW-DF2, so their agreement shows little, and RPBE has no dispersion, so it binds large fragments too weakly. A star marks what is adsorbed. Each fragment is alone in its cell on a clean face, where a film that grows is crowded and rough. Energies are electronic, with no zero-point energy unless they say so. The slab is Nb27Si60, with its lowest 45 atoms held, in a cell of 1.53 nm² by 25 Å, with a dipole correction. Its k-mesh is 2×2 shifted for structures and 3×3 shifted for energies, which are extrapolated from a Gaussian smearing of 0.2 eV. Each energy had a search for lower electronic states. rev-vdW-DF2's also tested for a magnet, and the other methods have spin only where it found one. Free molecules and solids were relaxed in rev-vdW-DF2 too, in cells and meshes of their own, and each method has one cutoff for them and the slab. Atoms count as bonded within 1.22 times the sum of their covalent radii plus 0.1 Å, and hollows of different stacking aren't told apart. Wavenumbers are with the slab held still, so by the reduced mass the stretch of a bond to one of its atoms is too low, by up to about half where that atom is much the lighter.", "search": "The learned potential PET-MAD relaxed 40 starts, which were made by docking it at random sites. It then tried 16 changes to the lowest. Another learned potential relaxed 48 more starts. DFT relaxed 2 of the proposed structures.", "known_errors": ["Against 9 binding energies of H, O and small molecules on Ru, Rh and Ir, derived from measurements, the mean absolute error was 0.33 eV (29% of the mean size) in rev-vdW-DF2, 0.49 (43%) in r²SCAN+rVV10, 0.33 (29%) in optB88-vdW and 0.29 (25%) in RPBE. In rev-vdW-DF2, all of them were too strong. RPBE's error is mostly that of NH₃ and two alkanes, which it binds too weakly or not at all. In rev-vdW-DF2, 7 differences between them of over 0.2 eV (0.61 on average) were 25% off, and 100% had the right sign. So rev-vdW-DF2 missed our pass mark (0.2 eV and 25%, with differences under 50% off and 85% right in sign). Trends between faces are barely tested. No measured case had a halogen, a precursor or a large ligand, or was on Mo or a compound.", "A random 75 early fragments were searched again, about three times as hard and from another seed. In rev-vdW-DF2 that found a state over 0.1 eV lower (3% of a mean formation energy) in 6 of them, by at most 0.8 eV. The larger ones among them had had about 50 to 65 starts on PET-MAD, where later ones have 112."], "first_starts_that_became_something_else_on_PET-MAD": {"2 I*": 38}, "adsorption_energy_eV": {"reaction": "I2(g) → I2*", "rev-vdW-DF2": -0.74, "r²SCAN+rVV10": -0.73, "optB88-vdW": -0.76, "RPBE": -0.29, "range": "0.47 eV, 75% of their mean size (0.03 eV without RPBE)", "signs": "agree"}, "formation_energy_eV": {"reaction": "2 HI(g) → I2* + H2(g)", "rev-vdW-DF2": -0.72, "r²SCAN+rVV10": -0.63, "optB88-vdW": -0.81, "RPBE": -0.21, "range": "0.60 eV, 101% of their mean size (0.18 eV without RPBE)", "signs": "agree"}, "desorption": {"about": "Whole, by detailed balance with an ideal gas, assuming that every collision sticks with no barrier, on 15 sites a nm². It may react sooner. The adsorbate's atoms vibrate harmonically on a rigid slab, with imaginary modes and those under 50 cm⁻¹ raised to that, which understates the entropy of what is loosely bound.", "°C": [200, 300, 400], "rev-vdW-DF2_zero_point_change_on_adsorbing_eV": 0.01, "free_energy_of_adsorption_at_10_Pa_eV": {"rev-vdW-DF2": [0.4, 0.63, 0.86], "r²SCAN+rVV10": [0.42, 0.65, 0.87], "optB88-vdW": [0.38, 0.61, 0.83], "RPBE": [0.86, 1.08, 1.31]}, "log10_rate_constant_per_s": {"rev-vdW-DF2": [8.0, 9.2, 10.0], "r²SCAN+rVV10": [8.2, 9.3, 10.1], "optB88-vdW": [7.7, 9.0, 9.9], "RPBE": [12.8, 13.2, 13.4], "range": [5.1, 4.2, 3.5], "range_without_RPBE": [0.5, 0.3, 0.2]}}, "in_rev-vdW-DF2": {"bonded": "I to 2 Si", "bonds_to_the_slab_Å": {"I2–Si(s)": [2.87, 2.88]}, "own_bonds_Å": {"I1–I2": 2.91}, "bader_charge_e": -0.29, "bader_charges_e": {"I1": -0.22, "I2": -0.07}, "work_function_eV": {"clean": 4.98, "with_it": 5.62}, "largest_move_of_a_slab_atom_Å": 0.14, "wavenumbers_cm-1": "7 8 39 41 67 130", "structure_Å": "I1 0.00 0.00 4.95; I2 -0.26 -0.83 2.17; Si(s) -0.31 -1.51 -0.62; Si(s) 0.26 0.97 -0.01"}, "doubts": ["Some of these results are doubtful; see the notes after them."], "notes_on_the_results": {"doubts": ["In DFT 1 of its 2 starts didn't stay whole, and the lowest of those became 2 I*, so this minimum may be a high and short-lived one, whose energy is no guide to how strongly the face binds it."]}, "run_times": ["a search for a fragment's poses with the learned potential PET-MAD (89 atoms): 181 s on 16 vCPUs (AMD EPYC).", "relaxations with a learned potential, and not DFT (89 atoms): 7 s on one shared H100.", "rev-vdW-DF2 relaxation of a slab, 3 runs (87 to 89 atoms): 33 to 323 s each on 16 vCPUs (AMD EPYC, Intel Xeon).", "rev-vdW-DF2 single point on a slab, with a search for lower electronic states, 3 runs (87 to 89 atoms): 16 to 646 s each on 16 vCPUs (AMD EPYC, Intel Xeon).", "r²SCAN+rVV10 single point on a slab, with a search for lower electronic states, 2 runs (87 to 89 atoms): 89 to 354 s each on 16 vCPUs (AMD EPYC, Intel Xeon).", "optB88-vdW single point on a slab, with a search for lower electronic states, 2 runs (87 to 89 atoms): 48 to 56 s each on 16 vCPUs (AMD EPYC, Intel Xeon).", "RPBE single point on a slab, with a search for lower electronic states, 2 runs (87 to 89 atoms): 24 to 58 s each on 16 vCPUs (AMD EPYC, Intel Xeon).", "rev-vdW-DF2 force constants of an adsorbate by finite differences in the DFT code (89 atoms): 481 s on 16 vCPUs (Intel Xeon)."]}